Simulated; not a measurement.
{"formula": "NaInNpCl6", "space_group": "P-31c", "property": "electric field gradients and quadrupole couplings", "method": {"name": "r²SCAN+U (U = 1 eV on Np)", "program": "dft", "known_error": "In our tests on 74 crystals, none a known magnet or with a U, 83 quadrupole couplings lay typically 10% from the measured ones, but small ones can be far off, and in four salts with nearly degenerate d orbitals Fe's Mössbauer splittings were mostly 1.6 to 3 times too large."}, "notes": ["The gradients are for atoms at rest. Vzz is the tensor's principal value of largest size. A coupling is the size of eQVzz/h, for the isotope's tabulated quadrupole moment Q (Stone, IAEA, INDC(NDS)-0833, 2021).", "Spin–orbit coupling is left out, which can move the gradients at and beside In and Np. In our tests it moved some heavy elements' by next to nothing, and Bi's in Bi₂Se₃ by over half.", "The gradients are those of the magnetic state, whose order, uneven filling of the orbitals or slight distortion can give a site a gradient or an asymmetry that the structure's symmetry forbids. Where it makes a site's atoms differ, the largest is given. An NQR line leaves out the hyperfine field of that order, which would split it.", "The remaining notes are on the crystal's structure and ground state.", "The ground state's moments on neptunium are the spins alone, without the orbital moments that spin–orbit coupling brings. The real moments on neptunium, and their order, may be quite different, or they may vanish.", "r²SCAN+U can choose the wrong magnetic order, or give one to a crystal that really has none."], "caution": "The crystal's structure or ground state is in some doubt; see the notes after the results.", "structure": {"cell": {"a": 7.087, "c": 13.314}, "sites": [["Na", "2c", "1/3", "2/3", 0.25], ["In", "2b", 0, 0, 0], ["Np", "2d", "2/3", "1/3", 0.25], ["Cl", "12i", 0.0195, 0.3737, 0.6375]], "relaxed_in": "r²SCAN+U (U = 1 eV on Np)", "starting_structure": "a calculated one from the Alexandria database"}, "values": {"sites": {"Na": {"Vzz_1e21_V_per_m2": 0.134, "asymmetry": 0.0, "isotope": "23Na", "quadrupole_coupling_size_MHz": 0.336, "highest_NQR_line_MHz": 0.168}, "In": {"Vzz_1e21_V_per_m2": -0.32, "asymmetry": 0.0, "isotope": "115In", "quadrupole_coupling_size_MHz": 5.94, "highest_NQR_line_MHz": 0.989}, "Np": {"Vzz_1e21_V_per_m2": null}, "Cl": {"Vzz_1e21_V_per_m2": 5.22, "asymmetry": 0.61, "Vzz_axis": "towards a neighbouring Np", "isotope": "35Cl", "quadrupole_coupling_size_MHz": 10.3, "highest_NQR_line_MHz": 5.46}}}, "ground_state": {"method": "r²SCAN+U", "program": "dft", "energy_above_hull_meV_per_atom": 120, "magnetic_order": "ferromagnetic", "kind_of_order_is_decided_in_this_method": false}, "notes_on_the_results": {"notes": ["In 10²¹ V/m², Vzz comes out as +1.72 (asymmetry 0.00) at Np. That isn't given as a value, since the f shell may be partly filled, and this calculation can't be relied on for which of its orbitals are filled.", "By Löwdin's projections, Cl's p orbital along the axis of Vzz holds 1.72 electrons, and the two across it 1.85 each on average. These counts move charge from anions to cations, so they compare only between sites with like neighbours, and to about 0.03 electron. In our tests an imbalance of under 0.2 electron followed the gradient poorly.", "The remaining notes are on the crystal's structure and ground state.", "The magnetic order is undecided, since the lowest states are too close to rank with confidence. The spins lie 7.1 Å or more apart and hardly couple, so they would be paramagnetic at all but the lowest temperatures.", "The electrons with a U may settle in several states, and this is the lowest that a search found in this cell."]}, "run_times": {"this_property": ["r²SCAN+U single point with electric field gradients (18 atoms, 75 k-points, spin-polarised): 24 s on 16 vCPUs (AMD EPYC).", "r²SCAN+U single point (18 atoms, 75 k-points, spin-polarised): 32 s on 16 vCPUs (Intel Xeon).", "Together these used 15 vCPU-minutes."]}}